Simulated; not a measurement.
{"formula": "BaMnPdAs2", "space_group": "I-4m2", "property": "electric field gradients and quadrupole couplings", "method": {"name": "r²SCAN", "program": "dft", "known_error": "In our tests on 74 crystals, none a known magnet or with a U, 83 quadrupole couplings lay typically 10% from the measured ones, but small ones can be far off, and in four salts with nearly degenerate d orbitals Fe's Mössbauer splittings were mostly 1.6 to 3 times too large."}, "notes": ["The gradients are for atoms at rest. Vzz is the tensor's principal value of largest size. A coupling is the size of eQVzz/h, for the isotope's tabulated quadrupole moment Q (Stone, IAEA, INDC(NDS)-0833, 2021).", "The remaining notes are on the crystal's structure and ground state.", "r²SCAN can give a metal moments that are too large, or that the real one lacks, and can choose the wrong order."], "caution": "Some of these results are doubtful; see the notes after them.", "structure": {"cell": {"a": 4.244, "c": 12.549}, "sites": [["Ba", "2a", 0, 0, 0], ["Mn", "2c", 0, 0.5, 0.25], ["Pd", "2d", 0, 0.5, 0.75], ["As", "4e", 0, 0, 0.3596]], "relaxed_in": "r²SCAN", "starting_structure": "a calculated one from the Alexandria database"}, "values": {"sites": {"Ba": {"Vzz_1e21_V_per_m2": -2.77, "asymmetry": 0.0, "isotope": "137Ba", "quadrupole_coupling_size_MHz": 15.8, "highest_NQR_line_MHz": 7.91}, "Mn": {"Vzz_1e21_V_per_m2": 2.45, "asymmetry": 0.51, "isotope": "55Mn", "quadrupole_coupling_size_MHz": 19.5, "highest_NQR_line_MHz": 5.6}, "Pd": {"Vzz_1e21_V_per_m2": null}, "As": {"Vzz_1e21_V_per_m2": -8.5, "asymmetry": 0.46, "Vzz_axis": "at right angles to c", "isotope": "75As", "quadrupole_coupling_size_MHz": 63.9, "highest_NQR_line_MHz": 33.1}}}, "ground_state": {"method": "r²SCAN", "program": "dft", "energy_above_hull_meV_per_atom": 48, "magnetic_order": "antiferromagnetic"}, "notes_on_the_results": {"notes": ["In 10²¹ V/m², Vzz comes out as +3.5 (asymmetry 0.67) at Pd. That isn't given as a value, since it's what is left of large parts that cancel, on which our codes have disagreed.", "By Löwdin's projections, As's p orbital along the axis of Vzz holds 1.39 electrons, and the two across it 1.26 each on average. These counts move charge from anions to cations, so they compare only between sites with like neighbours, and to about 0.03 electron. In our tests an imbalance of under 0.2 electron followed the gradient poorly.", "At Ba and Mn, a coarser mesh of k-points may change the gradient by up to a quarter, or by 0.04 × 10²¹ V/m² where it is small.", "The gradients are those of the magnetic state, whose order, uneven filling of the orbitals or slight distortion can give a site a gradient or an asymmetry that the structure's symmetry forbids. Where it makes a site's atoms differ, the largest is given. Vzz runs from −8.50 to −6.87 at As and from −2.77 to −2.37 at Ba. An NQR line leaves out the hyperfine field of that order, which would split it.", "The remaining notes are on the crystal's structure and ground state.", "In its magnetic order, a distortion shifts atoms by up to 0.03 Å, which is averaged out in the structure that is given."]}, "run_times": {"this_property": ["r²SCAN single point with electric field gradients, 2 runs (20 atoms, spin-polarised): 77 s (196 k-points) and 90 s (484 k-points) on 16 vCPUs (AMD EPYC).", "r²SCAN single point (20 atoms, 288 k-points, spin-polarised): 1.8 min on 16 vCPUs (AMD EPYC).", "Together these used 74 vCPU-minutes."]}}